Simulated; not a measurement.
{"material": "amorphous SiO₂/largely crystalline HfO₂ with an oxide layer of 50% Y and 50% Zr", "family": "dipole layers between amorphous silica and largely crystalline hafnia", "design": {"dopant": "Y", "codopant": "Zr", "share": 50}, "added_cations_1e14_per_cm2": {"Y": 3.63, "Zr": 3.63}, "method": "Learned potentials made this structure. NEP89 quenched the two films, and PET-MAD relaxed them, and then, with every mass set to 25 u, melted the middle of the stack at 5000 K, held it at 3200 K for 4.5 ps, cooled it to 1400 K in 9 ps and then to 100 K, and relaxed it. r²SCAN at 500 eV (PAW, Γ point, dipole correction) then relaxed it for up to 12 steps, towards 0.12 eV/Å. Atoms tagged 0 stayed where the potentials put them, and those tagged 2 moved as one body. The undoped stacks' and crystalline oxides' values were calculated beforehand in the DFT code, with the same PAW files. A threshold shift is the vacuum step of a blank, which is the same stack with a layer of HfO₂, less this stack's.", "check_against_measurements": "This method missed its check: for six elements, differences between mean shifts were 0.32 V off, where 0.25 was allowed and predicting no change gives 0.44. That supports a large change's direction, and not its size. The other quantities are unchecked. Measured with Y alone, in other stacks: −0.14 V for 0.1 nm of its oxide, and −0.22 V for 0.7 nm (Zheng et al., IEEE Transactions on Electron Devices, 2022). No measured shift was compared for Zr.", "limits": "There is no silicon channel, gate metal or fixed charge, and the layer was put at the interface by hand. The potentials have no explicit long-range electrostatics. PET-MAD's energies favour large dipoles more than r²SCAN's do, so it probably exaggerates differences between layers. The slab's free faces can set its gap. The melt's height is fixed by an assumed volume for each oxide, which the added thickness mostly repeats.", "note": "This is one small glass. Its step scatters from glass to glass by 0.6 to 1.2 V, depending on the layer, so only the mean of many is a prediction. A state's shares are as the DFT code divides it among the atoms, and another division would give other shares.", "zero_of_the_shifts": "The blank only adds HfO₂ to HfO₂, which should shift nothing, yet its vacuum step lies 0.26 ± 0.05 V from that of the stack with no layer, for an unknown cause. So the zero of these shifts is unsure by about that much, and those from the blank were mostly more negative than the measured ones.", "threshold_shift_of_all_cells_V": {"mean": -0.286, "standard_error": 0.068, "cells": 128, "mean_from_the_stack_with_no_layer": -0.021}, "r2SCAN": {"vacuum_step_hafnia_less_silica_eV": -0.952, "slab_gap_eV": 4.003, "highest_filled_state_shares": {"Si": 0.0, "O": 0.96, "Hf": 0.04, "Y": 0.0, "Zr": 0.0}, "lowest_empty_state_shares": {"Si": 0.0, "O": 0.36, "Hf": 0.4, "Y": 0.03, "Zr": 0.22}, "threshold_shift_V": -0.591, "largest_force_left_eV_per_angstrom": 0.093, "dopants": {"Y": {"effective_coordination_number": 5.79, "oxygen_bond_angstrom": 2.269, "share_of_its_oxygens_on_Si": 0.32, "share_of_its_oxygens_on_Hf": 0.73}, "Zr": {"effective_coordination_number": 5.26, "oxygen_bond_angstrom": 2.074, "share_of_its_oxygens_on_Si": 0.14, "share_of_its_oxygens_on_Hf": 0.81}}, "Si_O_Si_bridges": 43, "oxygens_on_one_Si": 10, "O_O_bonds": 0}, "structure_from_the_learned_potentials": {"cell_angstrom": [10.5, 10.5, 29.0], "elements": "Si O Si Si Si O O O O Si O O Si O O O O O Si O O Si O O Si Si O Si O Si O O O O Si O O Si O Si O O O Si Si O Si Si Si O Si O O O Si O O O O O O O O Si O O O O O Si O O Hf O Hf O O O O O O Hf O O O Hf Hf O Hf O O Hf Hf Hf O O Hf O Hf O O Hf Hf Hf O Hf O O O Hf O O Hf Hf Hf O O O O O O Hf O O Hf O O O O O O O O O O Hf O O Hf Hf O O O O O O Y O O Zr Zr O O O O Y Zr O Y O O O O O Zr Y", "tags": "0000100111000100000111001101100111011011100001101100001110011011110010002212121222122121222221112111211221222211221221211221112222211111121111111111111111111111111111", "positions_angstrom": [[8.664, 9.329, 6.152], [10.185, 8.838, 6.091], [7.684, 6.596, 6.005], [7.259, 2.282, 8.431], [8.379, 8.514, 11.504], [2.057, 10.131, 6.073], [5.978, 1.662, 7.637], [4.151, 3.31, 12.009], [2.477, 5.244, 11.205], [2.79, 2.394, 8.971], [9.453, 3.037, 5.158], [3.985, 9.291, 7.548], [4.941, 5.082, 6.178], [8.105, 2.195, 12.133], [10.035, 4.465, 7.407], [1.264, 8.725, 8.137], [8.048, 9.364, 7.672], [1.68, 3.224, 8.204], [7.469, 8.053, 8.472], [1.118, 9.316, 13.589], [3.294, 7.61, 9.37], [0.664, 9.61, 12.035], [6.226, 5.941, 5.662], [8.746, 0.332, 5.542], [5.271, 4.355, 9.081], [4.003, 4.932, 11.608], [8.416, 2.32, 7.316], [7.444, 1.021, 11.234], [4.191, 3.163, 9.155], [5.539, 1.998, 6.091], [4.389, 0.881, 5.821], [0.039, 5.711, 12.267], [0.854, 7.009, 10.072], [7.684, 1.348, 9.671], [3.386, 0.126, 6.862], [2.238, 2.171, 10.472], [0.356, 4.618, 9.853], [2.026, 5.938, 6.026], [9.966, 8.538, 11.747], [4.746, 10.265, 11.64], [6.77, 3.736, 8.992], [6.88, 1.986, 5.169], [7.811, 8.13, 5.404], [4.512, 8.522, 8.849], [0.859, 4.606, 8.321], [5.856, 0.949, 11.576], [2.937, 2.163, 11.917], [1.22, 8.806, 6.515], [0.924, 5.666, 10.947], [5.063, 5.247, 10.425], [9.922, 4.499, 5.778], [8.8, 5.603, 5.383], [1.813, 5.718, 7.626], [5.887, 7.891, 8.331], [4.754, 9.647, 14.56], [2.076, 2.688, 13.168], [7.912, 10.046, 11.63], [4.932, 5.23, 7.782], [3.539, 5.602, 5.56], [1.747, 9.287, 10.811], [0.192, 0.631, 11.979], [0.9, 5.006, 5.262], [4.789, 9.48, 10.213], [1.779, 8.208, 9.584], [7.962, 8.013, 10.005], [7.794, 7.559, 12.676], [4.967, 3.49, 5.867], [1.839, 7.519, 5.772], [10.296, 6.475, 15.331], [8.409, 1.913, 5.744], [7.998, 6.759, 7.619], [3.024, 1.074, 8.106], [6.237, 5.224, 22.316], [7.349, 3.474, 22.026], [1.812, 0.003, 19.52], [10.07, 10.472, 21.828], [1.152, 5.238, 20.229], [7.679, 1.725, 23.84], [10.441, 2.578, 17.565], [4.87, 1.722, 23.792], [10.069, 3.467, 21.824], [3.573, 10.471, 23.415], [2.31, 3.225, 18.586], [2.1, 10.471, 22.023], [7.35, 10.476, 22.026], [8.754, 6.055, 16.965], [0.985, 1.721, 22.305], [3.553, 9.059, 19.09], [0.987, 8.721, 22.307], [2.428, 8.722, 23.837], [2.428, 1.724, 23.831], [8.825, 3.471, 23.413], [0.987, 5.22, 22.306], [7.142, 3.38, 18.999], [1.862, 8.165, 16.455], [5.915, 3.029, 14.89], [6.238, 8.726, 22.314], [9.333, 4.057, 14.138], [6.93, 7.076, 19.54], [5.548, 7.275, 18.104], [4.821, 10.474, 21.832], [3.985, 3.189, 19.806], [5.116, 10.445, 19.618], [8.824, 10.474, 23.415], [7.681, 5.222, 23.842], [7.522, 3.219, 13.754], [10.122, 1.722, 23.784], [4.871, 5.223, 23.79], [2.099, 6.971, 22.024], [6.234, 1.725, 22.315], [7.773, 6.527, 15.304], [1.808, 0.338, 17.541], [3.573, 6.97, 23.416], [3.571, 3.471, 23.415], [1.873, 2.365, 16.807], [10.068, 6.97, 21.824], [4.871, 8.721, 23.787], [5.117, 3.294, 18.104], [2.428, 5.221, 23.836], [3.483, 1.143, 19.838], [3.147, 6.573, 17.588], [8.827, 6.972, 23.415], [7.681, 8.728, 23.841], [5.158, 10.417, 17.602], [0.348, 3.561, 19.476], [0.82, 1.67, 20.171], [4.82, 6.972, 21.831], [10.123, 5.22, 23.781], [4.82, 3.472, 21.832], [2.1, 3.473, 22.019], [10.123, 8.717, 23.784], [3.931, 5.141, 19.555], [8.567, 1.713, 14.78], [8.924, 3.758, 19.423], [7.446, 1.892, 17.475], [3.849, 8.573, 17.088], [2.019, 4.258, 15.774], [7.349, 6.975, 22.031], [1.164, 9.806, 15.505], [1.409, 6.043, 16.43], [1.217, 8.726, 20.168], [6.295, 8.865, 20.193], [7.225, 5.071, 13.151], [3.717, 2.18, 16.03], [4.311, 5.633, 13.012], [4.884, 9.234, 12.952], [5.973, 6.703, 14.026], [3.461, 0.644, 12.117], [0.74, 1.39, 15.314], [9.272, 1.264, 16.523], [9.094, 6.027, 13.654], [4.756, 5.437, 15.671], [8.452, 7.334, 18.388], [7.162, 4.915, 17.554], [5.124, 8.28, 15.404], [10.448, 2.175, 13.371], [4.948, 5.381, 17.611], [9.827, 9.902, 16.339], [3.828, 3.831, 14.467], [5.794, 0.324, 14.863], [6.514, 5.164, 20.108], [6.018, 1.854, 20.082], [0.114, 5.424, 17.722], [3.343, 9.926, 15.34], [5.618, 1.605, 16.384], [2.59, 6.891, 19.829]]}, "structure_after_r2SCAN": {"cell_angstrom": [10.5, 10.5, 29.0], "elements": "Si O Si Si Si O O O O Si O O Si O O O O O Si O O Si O O Si Si O Si O Si O O O O Si O O Si O Si O O O Si Si O Si Si Si O Si O O O Si O O O O O O O O Si O O O O O Si O O Hf O Hf O O O O O O Hf O O O Hf Hf O Hf O O Hf Hf Hf O O Hf O Hf O O Hf Hf Hf O Hf O O O Hf O O Hf Hf Hf O O O O O O Hf O O Hf O O O O O O O O O O Hf O O Hf Hf O O O O O O Y O O Zr Zr O O O O Y Zr O Y O O O O O Zr Y", "tags": "0000100111000100000111001101100111011011100001101100001110011011110010002212121222122121222221112111211221222211221221211221112222211111121111111111111111111111111111", "positions_angstrom": [[8.664, 9.329, 6.152], [10.185, 8.838, 6.091], [7.684, 6.596, 6.005], [7.259, 2.282, 8.431], [8.408, 8.51, 11.484], [2.057, 10.131, 6.073], [5.978, 1.662, 7.637], [4.2, 3.29, 11.942], [2.529, 5.183, 11.081], [2.8, 2.399, 8.955], [9.453, 3.037, 5.158], [3.985, 9.291, 7.548], [4.941, 5.082, 6.178], [8.179, 2.198, 12.036], [10.035, 4.465, 7.407], [1.264, 8.725, 8.137], [8.048, 9.364, 7.672], [1.68, 3.224, 8.204], [7.469, 8.053, 8.472], [1.183, 9.243, 13.488], [3.312, 7.592, 9.364], [0.697, 9.592, 11.972], [6.226, 5.941, 5.662], [8.746, 0.332, 5.542], [5.288, 4.348, 9.065], [4.039, 4.912, 11.55], [8.416, 2.32, 7.316], [7.488, 1.002, 11.193], [4.206, 3.159, 9.136], [5.539, 1.998, 6.091], [4.389, 0.881, 5.821], [0.159, 5.645, 12.277], [0.892, 6.988, 10.068], [7.71, 1.307, 9.626], [3.386, 0.126, 6.862], [2.25, 2.148, 10.448], [0.335, 4.612, 9.844], [2.026, 5.938, 6.026], [9.998, 8.526, 11.668], [4.795, 10.272, 11.589], [6.789, 3.733, 8.989], [6.88, 1.986, 5.169], [7.811, 8.13, 5.404], [4.512, 8.522, 8.849], [0.859, 4.606, 8.321], [5.899, 0.962, 11.529], [2.98, 2.147, 11.871], [1.22, 8.806, 6.515], [0.974, 5.633, 10.918], [5.126, 5.249, 10.404], [9.922, 4.499, 5.778], [8.8, 5.603, 5.383], [1.813, 5.718, 7.626], [5.887, 7.891, 8.331], [4.824, 9.589, 14.448], [2.119, 2.676, 13.112], [7.936, 10.038, 11.653], [4.932, 5.23, 7.782], [3.539, 5.602, 5.56], [1.786, 9.289, 10.762], [0.224, 0.61, 11.918], [0.9, 5.006, 5.262], [4.812, 9.511, 10.159], [1.799, 8.192, 9.566], [7.956, 8.021, 9.998], [7.846, 7.528, 12.64], [4.967, 3.49, 5.867], [1.839, 7.519, 5.772], [10.348, 6.449, 15.22], [8.409, 1.913, 5.744], [7.998, 6.759, 7.619], [3.024, 1.074, 8.106], [6.263, 5.079, 22.114], [7.374, 3.329, 21.824], [1.872, -0.13, 19.334], [10.096, 10.327, 21.626], [1.204, 5.089, 20.048], [7.705, 1.58, 23.638], [10.48, 2.466, 17.406], [4.896, 1.577, 23.59], [10.095, 3.322, 21.622], [3.598, 10.326, 23.213], [2.344, 3.108, 18.414], [2.126, 10.326, 21.821], [7.376, 10.332, 21.824], [8.834, 5.87, 16.844], [1.011, 1.576, 22.103], [3.607, 8.944, 18.938], [1.013, 8.577, 22.106], [2.454, 8.578, 23.636], [2.454, 1.579, 23.629], [8.851, 3.327, 23.211], [1.013, 5.075, 22.104], [7.196, 3.252, 18.868], [1.944, 8.08, 16.317], [5.971, 2.965, 14.798], [6.264, 8.581, 22.112], [9.344, 4.032, 14.144], [7.012, 6.952, 19.379], [5.618, 7.165, 17.96], [4.847, 10.33, 21.63], [3.995, 3.064, 19.63], [5.174, 10.316, 19.448], [8.85, 10.329, 23.213], [7.707, 5.078, 23.64], [7.566, 3.178, 13.671], [10.148, 1.578, 23.582], [4.897, 5.078, 23.589], [2.125, 6.827, 21.822], [6.26, 1.58, 22.113], [7.826, 6.425, 15.22], [1.873, 0.244, 17.363], [3.599, 6.826, 23.214], [3.596, 3.327, 23.213], [1.907, 2.292, 16.623], [10.094, 6.826, 21.622], [4.897, 8.576, 23.586], [5.176, 3.168, 17.964], [2.454, 5.076, 23.635], [3.538, 1.019, 19.663], [3.217, 6.464, 17.426], [8.853, 6.827, 23.214], [7.707, 8.583, 23.64], [5.214, 10.305, 17.436], [0.386, 3.425, 19.301], [0.854, 1.522, 19.976], [4.846, 6.827, 21.629], [10.149, 5.075, 23.579], [4.846, 3.327, 21.63], [2.126, 3.328, 21.818], [10.149, 8.572, 23.582], [3.97, 5.014, 19.385], [8.624, 1.639, 14.635], [8.978, 3.755, 19.172], [7.502, 1.792, 17.34], [3.929, 8.466, 16.948], [2.069, 4.179, 15.623], [7.375, 6.83, 21.829], [1.224, 9.725, 15.405], [1.479, 5.977, 16.262], [1.259, 8.592, 19.971], [6.359, 8.735, 20.006], [7.278, 5.017, 13.029], [3.766, 2.103, 15.899], [4.313, 5.622, 12.95], [4.937, 9.191, 12.842], [6.03, 6.63, 13.944], [3.514, 0.64, 12.087], [0.78, 1.298, 15.166], [9.301, 1.154, 16.381], [9.132, 5.996, 13.584], [4.836, 5.371, 15.553], [8.536, 7.177, 18.231], [7.193, 4.785, 17.394], [5.216, 8.226, 15.282], [10.484, 2.178, 13.275], [5.014, 5.272, 17.497], [9.891, 9.801, 16.222], [3.9, 3.778, 14.376], [5.865, 0.268, 14.73], [6.54, 5.042, 19.92], [6.095, 1.69, 19.909], [0.228, 5.319, 17.566], [3.409, 9.851, 15.207], [5.662, 1.521, 16.269], [2.607, 6.758, 19.633]]}, "run_times": ["melt and quench of 2 cells with the learned potential PET-MAD, 64 runs (166 atoms): 2,063 to 6,118 s each on 4 vCPUs (AMD EPYC, Intel Xeon).", "r²SCAN relaxation, 128 runs (166 atoms): 125 to 1,102 s each on 16 vCPUs (AMD EPYC, Intel Xeon).", "HSE06 single point, 4 runs (166 atoms): 423 to 1,475 s each on 16 vCPUs (AMD EPYC, Intel Xeon)."]}